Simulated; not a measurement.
{"formula": "Tl2C2O4", "space_group": "P2_1/c", "property": "refractive index and optical absorption", "method": {"name": "r²SCAN by independent particles, moved to HSE06's gap, without excitons, local fields, phonons or spin–orbit coupling", "program": "dft", "known_error": "In our tests on 54 crystals with direct gaps over 1.2 eV, it missed the refractive index measured below the gap by 3% on average, while Abbe numbers were about a quarter too high, and absorption near the edge was often only half the measured."}, "notes": ["Local fields would lower the index and the absorption most for light polarised perpendicular to its layers. In our tests on four layered semiconductors, that index less the one within the layers was 0.2 to 0.6 too high, so a large birefringence may be half the real one, and a small one many times too small or of the wrong sign. If p, d or f levels of Tl form a band edge, spin–orbit coupling mixes them, which can brighten a weak or forbidden transition, though not one that parity forbids, and can shrink the spread between polarisations.", "Coordinates of k are in the reciprocal axes of the conventional cell.", "The remaining notes are on the crystal's structure and ground state.", "The gap in r²SCAN is typically 20 to 30% too narrow, by our tests."], "caution": "Some of these results are doubtful; see the notes after them.", "structure": {"cell": {"a": 6.712, "b": 5.791, "c": 6.705, "beta": 98.4}, "sites": [["Tl", "4e", 0.1882, 0.0584, 0.3194], ["C", "4e", 0.4305, 0.597, 0.4472], ["O", "4e", 0.2447, 0.5805, 0.4516], ["O", "4e", 0.4857, 0.2411, 0.6348]], "relaxed_in": "r²SCAN", "starting_structure": "a measured one from the Crystallography Open Database"}, "values": {"refractive_index_at_long_wavelengths": 1.97, "electronic_permittivity": 3.9, "refractive_index_at_589_nm": 2.04, "refractive_index_at_589_nm_by_polarisation": {"at 26° from c": 1.9, "along b": 2.02, "at 17° from a": 2.17}, "birefringence_at_long_wavelengths": 0.241, "birefringence_at_589_nm": 0.27, "abbe_number": 22, "onset_of_direct_absorption_at_1_per_μm_eV": 4.32, "onset_above_band_gap_eV": 0.27, "onset_of_direct_absorption_at_10_per_μm_eV": 4.4, "direct_absorption_at_589_nm_per_μm": 0, "efficiency_of_an_ideal_solar_cell_0.5_μm_thick_by_direct_absorption_percent": 0.0}, "ground_state": {"method": "r²SCAN", "program": "dft", "energy_above_hull_meV_per_atom": 43, "magnetic_order": "none"}, "notes_on_the_results": {"notes": ["Every transition is moved up by 0.95 eV, which makes the least direct gap 4.19 eV, as in HSE06. The band gap in HSE06 is 4.05 eV, and without phonons nothing is absorbed between the two.", "The transition across r²SCAN's least direct gap, at the zone-boundary point k = (0.5, 0, 0), is weak: its Kane energy 2|p|²/m is 0.04 eV, as a mean over polarisations. The first transition at that point whose mean Kane energy is 1 eV or more lies 0.34 eV higher.", "Some polarisation reaches 1 per μm at 4.31 eV, and at 4.39 eV all of them do, a spread of 0.08 eV. The first polarisation lies nearly perpendicular to the bc plane and the last at 3° from c, 86° apart.", "Up to 11 eV, the mean ε₂, smoothed, has peaks of 5.8 at 5.8 eV and 3.9 at 9.1 eV.", "Spin–orbit coupling, which is left out, narrows the least direct gap by 0.11 eV, and may move the onsets by as much.", "The onsets share the error of HSE06's gap. In our tests on crystals other than halides to which it gave 4 to 6 eV, HSE06 missed 14 measured band gaps by 0.4 eV on average, nearly always too narrow, and 28 edges of absorption by as much, either way."]}, "run_times": {"this_property": ["HSE06 single point with band energies (16 atoms, 24 k-points, bands at 5 k-points): 18 s on 16 vCPUs (AMD EPYC).", "r²SCAN single point with independent-particle optics, 2 runs (16 atoms, 80 k-points): 17 s (1 k-point for the optics, 27 empty bands) and 3.7 min (53 empty bands) on 4 vCPUs (AMD EPYC).", "Together these used 21 vCPU-minutes."]}}